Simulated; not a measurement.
{"formula": "MoTe2", "space_group": "P6_3/mmc", "property": "Bader charges", "method": {"name": "r²SCAN+rVV10, with Bader's analysis of the density", "program": "our DFT code", "known_error": "In our tests on over 100 crystals, our DFT code's and VASP's mean charges of an element differed by 0.01 e in the median, and by about 0.3 e at most, in perchlorates, where our DFT code's match a calculation with all the electrons."}, "notes": ["A Bader charge is not an oxidation state: in a salt it's usually smaller, and in an alloy it also counts how the atoms share the space.", "Our own script averages the atoms' charges, and gives any maximum of the density on a bond between two like atoms of a non-metal or metalloid to those atoms.", "The values leave out spin–orbit coupling.", "The remaining notes are on the crystal's structure and ground state.", "Without spin–orbit coupling, a narrow gap in r²SCAN+rVV10 of a compound of Sb, Te, Hg or Tl can be too wide as well as too narrow."], "structure": {"cell": {"a": 3.542, "c": 14.18}, "sites": [["Mo", "2c", "1/3", "2/3", 0.25], ["Te", "4f", "1/3", "2/3", 0.6234]], "relaxed_in": "r²SCAN+rVV10", "starting_structure": "a measured one from the Crystallography Open Database"}, "values": {"mean_charges_e": {"Mo": 0.68, "Te": -0.34}, "mean_basin_volumes_Å3": {"Mo": 16.1, "Te": 30.5}}, "ground_state": {"method": "r²SCAN+rVV10", "program": "our DFT code", "energy_above_hull_meV_per_atom": 0, "magnetic_order": "none"}, "run_times": {"this_property": ["Our DFT code, r²SCAN+rVV10 single point with Bader charges (6 atoms, 363 k-points): 8 s on 4 vCPUs (AMD EPYC)."]}}